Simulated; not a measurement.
{"title": "A matched pair for the selective deposition of Al₂O₃: AlMe₂(OiPr), with BuSH as the inhibitor, on Ru(0001) and on SiO₂", "precursor": "AlMe₂(OiPr) [isopropoxodimethylaluminium]", "inhibitor": "BuSH [butanethiol]", "co-reactant": "H₂O [water]", "series": ["Selective deposition: each precursor, after BuSH [butanethiol], on two surfaces. The first is bare Ru(0001), and the second is amorphous SiO₂ with 4.1 OH per nm²"], "method": "Plane-wave PAW DFT, on periodic slabs. Learned potentials quenched any glass and proposed the poses and paths, and r²SCAN+rVV10 refined the lowest, so it gives the structures, bond lengths and charges. The other functionals' energies are single points on those structures, with hybrids only where the slab has a gap. A lower pose or path may exist, and only a few sorts of first reaction were searched. On a layer those were up to three sorts at what is left of the surface, and one attack on the inhibitor.", "known_errors": "Such calculations failed our test of whether they predict a measured selectivity. A kinetic rule, which we fixed beforehand, turned their energies into a call of growth on one surface, on the other, or with no selectivity. It was right for 22 of 50 published cases (44%), where always saying “no selectivity” is right for 25. Of the 25 selective cases it got 6 and had 3 backwards, and it called 9 of the other 25 selective. Where all the functionals agreed it was right for 19 of 38. On 24 further cases it got 11, as does that same guess. This tests the slabs, the energies and that rule together, and says nothing of any one energy's accuracy. The simpler comparisons of rates that are given here weren't tested themselves, and neither they nor the methods' agreement should be read as a forecast of whether or where a film grows. Each surface is one small, ideal patch, which is taken to stay as it is. A rate is that of the most reactive site that was found, however scarce, so a face with few such sites can seem as reactive as one with many. Steps, grain boundaries, dirt, later reactions, the precursor's decomposition in the gas and the growth of nuclei are left out, so a ratio of first steps' rates isn't a film's selectivity. This method's transition states missed our check against measurements: r²SCAN+rVV10 put 18 of 19, mostly of small molecules on silicon and metals, lower against the gas than experiments do, and was off by 0.38 eV on average (76% of their mean size, or 3.7 decades in a rate at 250 °C), and rev-vdW-DF2 by 0.30 eV (59%). A second check judged r²SCAN+rVV10's mean errors by pass marks that we fixed beforehand. Its measurements are mostly of small molecules, and its desorptions mostly of weakly bound ones, near 200 K. The 55 free-energy barriers to desorption from metals were 22% off, mostly too high, which passes, but is no better than guessing one value for all (rev-vdW-DF2 was 30% off, mostly too low, and misses). Without Au and Ag r²SCAN+rVV10's error is 32%, which would miss. The 31 on bare oxides and graphite were 18% off, which passes (rev-vdW-DF2 was 29% off, and misses). The 20 prefactors of desorption were 1.5 decades off, mostly too high, which only just passes, but is no better than guessing one value for all. The 16 free-energy barriers to a first reaction on metals were 26% off, mostly too low, which misses (rev-vdW-DF2 was 26% off, mostly too low, and misses). The 14 free-energy barriers to a layer's decomposition on metals were 51% off, mostly too high, which misses, and is no better than guessing one value for all (rev-vdW-DF2 was 50% off, and misses). The worst was four times too high, in a perfect layer that left its fragments no free site, and 3 more layers gave no value. The 10 chances that a precursor reacts at a collision were 4.2 decades off, too high in 8, which misses, and is no better than guessing one value for all (rev-vdW-DF2 was 4.0 decades off, too high in 8, and misses). About half of those references are our estimates from the dose that saturates a face, whereas the calculation is for its best site. The 12 chances that H₂ or CH₄ reacts at a collision with a metal were 1.6 decades off, too high in 12, which passes (rev-vdW-DF2 was 1.0 decades off, too high in 10, and passes). The 43 full layers' densities were 27% off, which misses. On metals the outcome was right for 42 of 43 molecules that react on heating, and 18 of 27 that leave whole, which misses. Another 5 of its slowest cases hadn't ended. No rate was checked for a precursor of Mo, Ru or Hf, on a native oxide, or for any precursor on a layer. The SiO₂ slab isn't in its lowest form. The values here count from the slab as it was prepared, unless they say otherwise.", "definitions": "Energies are electronic ones, in eV, with no zero-point term. A binding energy, a top and a reaction energy count from the surface and the molecule apart, and are negative where they lie lower. A reaction's top is its highest saddle, or what stands in for one, and its products may lie higher still. Its barrier is that top above the whole molecule's bound state, as it's given. No barrier was searched between that state and the gas or a path's start, so the desorption barrier is taken as the binding's size. A reaction's values are those of the site where its path was followed, and its product may lie lower at another. A table of the fastest reaction's rates takes each method's own fastest at each temperature. But on a layer each reaction's way in from the gas was followed too, and gives the top where it's the harder step. A layer's loss counts from the intact layer, with any co-reactant apart. It's that of one of the better-held molecules, so a weaker one may go sooner, and the last ones later. A method that has no value for it is given r²SCAN+rVV10's in the fates. Those and the uptakes are a freshly dosed layer's, before any co-reactant. A star marks what is bound to the surface, and ·H a molecule or ligand that has taken up a hydrogen.", "rates": {"about": "Rates are by transition-state theory, from each named method's energies on r²SCAN+rVV10's structures, with a value for each temperature. The spread is the range of the methods' logarithms. rev-vdW-DF2 and optB88-vdW are close kin, so their agreement shows little. Gases are ideal, with their translation, rigid rotation, symmetry number and spin. Calculated vibrations are r²SCAN+rVV10's harmonic ones, of the whole molecule and of the surface's light atoms that it engages. A small imaginary one counts as real, and any under 50 cm⁻¹ is raised to that. Estimated vibrations come from a rule of ours, which turns a gas's rigid motions into soft vibrations and is fitted to calculated ones, so their prefactors are only typical ones. On 919 calculated states, most of them outside that fit, it misses the free energy's thermal part by 12% on average (about 13-fold in a rate at 280 °C), and by far more with bulky ligands, so it's shifted to match a like calculated state where there is one. For a bulky precursor that is bonded or reacting on an insulator's layer, that shift instead comes from fits of ours to how tightly its structure is held, made on about 4,000 calculated states. With each face left out in turn, they miss those states' thermal part by 5% on average (about threefold in a rate at 250 °C). They're less sure in the most crowded states, and at a top that is no saddle. On a conductor's layer the same fits are used, and are less sure, since they were made on insulators. They're corrected there by half of their mean miss on the clean face, for that precursor or else for others. Every site is taken to cover 0.2 nm², to match the calculated one, to ignore its neighbours and to trap each molecule that strikes it while it's empty. Desorption follows from that by detailed balance. “At once” marks a constant over kT/h, about 10¹³ s⁻¹, where this theory fails and no spread is given. A reaction's rate is how fast an unreacted site is converted for good, if that were its only reaction. A product can fall back until its by-product leaves, or until a further step uses it up, which is assumed to take a second. Only the time that a site spends unreacted is counted, so a rate can exceed that step's. A reaction with no barrier, whose product lies below the bound molecule, is taken straight from the gas, with no wait as that molecule, so its rate is an upper limit. A layer's group that leaves as a molecule counts as lost only once it's in the gas. An H atom that splits off an arriving molecule on a metal is assumed not to return. The rate includes the wait for a molecule, so it can't exceed the collisions, and methods that all reach that limit may still differ on the barrier. Tunnelling, other conformers and a weakly bound molecule's free gliding are left out, so the spread isn't the whole error. These are single steps on an ideal face, and not rates of growth.", "celsius": [150, 250, 350], "pressures_Pa": {"precursor": 10, "inhibitor": 100, "co-reactant": 100}}, "surfaces": {"Ru(0001)": {"is": "bare Ru(0001)", "work_function_eV": {"r²SCAN+rVV10": 5.15}}, "SiO₂": {"is": "amorphous SiO₂ with 4.1 OH per nm²", "note": "This is one patch of 1.5 nm² of one glass, whose sites differ from each other and from other patches'. It has strained small rings, and hollows about 5 Å deep.", "its_form_here": "These are the values of another form of the surface, 0.02 eV below the prepared one in r²SCAN+rVV10, to which it relaxed once a molecule was taken off.", "slab's_band_edges_from_the_vacuum_eV": {"r²SCAN+rVV10": {"highest_filled": -7.92, "lowest_empty": -1.73}, "HSE06-D3(BJ)": {"highest_filled": -8.86, "lowest_empty": -1.55}}}}, "precursor_on_the_clean_surfaces": {"Ru(0001)": {"cell": "1.01 nm², 64 atoms before the gas, 3×3 k-points and 540 eV", "whole_molecule": {"held_by": "3 bonds between its Al and the face's Ru, 1 bond between its O and the face's Ru and 2 bonds between its C and the face's Ru", "shortest_distances_Å": {"its Al to the face's Ru": 2.53, "its O to the face's Ru": 2.18, "its C to the face's Ru": 2.53}, "its_most_stretched_bond": "Al–O, by 4%", "bader_charge_of_the_bound_molecule_e": 0.25, "binding_energy_eV": {"r²SCAN+rVV10": -2.57, "rev-vdW-DF2": -2.02, "optB88-vdW": -1.97, "spread": "0.60 eV (23%)"}, "vibrations": "calculated", "desorption": {"log10_prefactor_per_second_at_250_C": 20.0, "log10_rate_constant_per_second": {"r²SCAN+rVV10": [-10.5, -4.7, -0.7], "rev-vdW-DF2": [-3.9, 0.7, 3.7], "optB88-vdW": [-3.4, 1.1, 4.1], "spread": [7.1, 5.8, 4.8]}}}, "fastest_reaction_by_r²SCAN+rVV10_at_250_C": {"equation": "AlMe₂(OiPr) → AlMe(OiPr)* + Me*", "doubts": ["Some of these results are doubtful; see the notes after them."], "sort": "scission of its Al–Me bond", "bader_charge_of_the_gas's_atoms_at_its_end_e": 0.3, "reaction_energy_eV": {"r²SCAN+rVV10": -3.15, "rev-vdW-DF2": -2.71, "optB88-vdW": -2.61, "spread": "0.54 eV (17%)"}, "vibrations": "calculated", "notes_on_the_results": {"doubts": ["No barrier was found on the path to its product, so its rate is an upper limit.", "Its reaction energy is that of a lower form of the product, to which no way was calculated."]}}, "other_reactions": [{"equation": "AlMe₂(OiPr) → C₅H₁₂AlO* + H*, by C–H scission", "notes_on_the_results": {"doubts": ["No path was found."]}}]}, "SiO₂": {"cell": "1.45 nm², 101 atoms before the gas, 1×1 k-points and 540 eV", "whole_molecule": {"held_by": "1 bond between its Al and the face's O and 1 hydrogen bond between its O and the face's H", "shortest_distances_Å": {"its Al to the face's O": 1.99, "its O to the face's H": 1.37}, "its_most_stretched_bond": "Al–O, by 5%", "bader_charge_of_the_bound_molecule_e": 0.12, "binding_energy_eV": {"r²SCAN+rVV10": -1.82, "rev-vdW-DF2": -1.62, "optB88-vdW": -1.93, "HSE06-D3(BJ)": -1.81, "ωB97M-V": -1.75, "spread": "0.31 eV (17%)"}, "vibrations": "calculated", "desorption": {"log10_prefactor_per_second_at_250_C": 20.6, "log10_rate_constant_per_second": {"r²SCAN+rVV10": [-0.5, 3.6, 6.3], "rev-vdW-DF2": [2.0, 5.5, 7.9], "optB88-vdW": [-1.8, 2.5, 5.4], "HSE06-D3(BJ)": [-0.4, 3.6, 6.3], "ωB97M-V": [0.4, 4.2, 6.9], "spread": [3.8, 3.0, 2.5]}}}, "fastest_reaction_by_r²SCAN+rVV10_at_250_C": {"equation": "O–H* + AlMe₂(OiPr) → O–AlMe₂* + iPrOH", "doubts": ["Some of these results are doubtful; see the notes after them."], "sort": "exchange of its OiPr with the face's O–H", "reaction_energy_with_the_by_product_in_the_gas_eV": {"r²SCAN+rVV10": -1.16, "rev-vdW-DF2": -0.99, "optB88-vdW": -1.08, "HSE06-D3(BJ)": -1.17, "ωB97M-V": -1.14, "spread": "0.18 eV (16%)"}, "desorption_barrier_of_the_by_product_eV": {"r²SCAN+rVV10": 0.92, "rev-vdW-DF2": 0.85, "optB88-vdW": 0.93, "HSE06-D3(BJ)": 0.87, "ωB97M-V": 0.87, "spread": "0.08 eV (9%)"}, "vibrations": "calculated", "notes_on_the_results": {"doubts": ["No barrier was found on the path to its product, so its rate is an upper limit."]}}, "other_reactions": [{"equation": "O–H* + AlMe₂(OiPr) → O–AlMe(OiPr)* + CH₄", "r²SCAN+rVV10": {"reaction_energy_with_the_by_product_in_the_gas_eV": -3.22}}, {"equation": "AlMe₂(OiPr) → AlC₄H₁₀O* + CH₃*", "r²SCAN+rVV10": {"reaction_energy_eV": -2.13}}]}}, "inhibitor_on_the_clean_surfaces": {"Ru(0001)": {"cell": "1.01 nm², 64 atoms before the gas, 3×3 k-points and 510 eV", "whole_molecule": {"held_by": "2 bonds between its S and the face's Ru", "shortest_distances_Å": {"its S to the face's Ru": 2.3}, "bader_charge_of_the_bound_molecule_e": -0.01, "binding_energy_eV": {"r²SCAN+rVV10": -2.08, "rev-vdW-DF2": -1.77, "optB88-vdW": -1.71, "spread": "0.37 eV (18%)"}, "vibrations": "calculated", "desorption": {"log10_prefactor_per_second_at_250_C": 18.3, "log10_rate_constant_per_second": {"r²SCAN+rVV10": [-5.8, -1.2, 1.9], "rev-vdW-DF2": [-2.1, 1.8, 4.5], "optB88-vdW": [-1.4, 2.4, 4.9], "spread": [4.4, 3.6, 3.0]}}}, "fastest_reaction_by_r²SCAN+rVV10_at_250_C": {"equation": "BuSH → SBu* + H*, by S–H scission", "sort": "scission of its S–H bond", "lengths_at_its_top_Å": {"S–H, parting": 1.4}, "bader_charge_of_the_gas's_atoms_at_its_end_e": -0.54, "vibrations": "calculated", "log10_prefactor_per_second_at_250_C": 12.3}, "other_reactions": [{"equation": "BuSH → C₄H₉S* + H*, by C–H scission", "doubts": ["Some of these results are doubtful; see the notes after them."], "notes_on_the_results": {"doubts": ["Its reaction energy is that of a lower form of the product, to which no way was calculated."]}}]}, "SiO₂": {"cell": "1.45 nm², 101 atoms before the gas, 1×1 k-points and 540 eV", "whole_molecule": {"held_by": "2 hydrogen bonds between its S and the face's H", "shortest_distances_Å": {"its S to the face's H": 2.17}, "bader_charge_of_the_bound_molecule_e": 0.09, "binding_energy_eV": {"r²SCAN+rVV10": -0.94, "rev-vdW-DF2": -0.9, "optB88-vdW": -1.14, "HSE06-D3(BJ)": -1.03, "ωB97M-V": -0.94, "spread": "0.24 eV (26%)"}, "vibrations": "calculated", "desorption": {"log10_prefactor_per_second_at_250_C": 17.4, "log10_rate_constant_per_second": {"r²SCAN+rVV10": [7.6, 9.5, 10.8], "rev-vdW-DF2": [8.1, 9.9, 11.1], "optB88-vdW": [5.2, 7.5, 9.1], "HSE06-D3(BJ)": [6.5, 8.6, 10.0], "ωB97M-V": [7.6, 9.5, 10.8], "spread": [2.9, 2.4, 2.0]}}}, "fastest_reaction_by_r²SCAN+rVV10_at_250_C": {"equation": "OH* + BuSH → SBu* + H₂O", "sort": "condensation of its S–H with the face's O–H group", "lengths_at_its_top_Å": {"S–H, parting": 1.68, "Si–O, parting": 1.74, "H–O, forming": 1.16, "Si–S, forming": 2.47}, "desorption_barrier_of_the_by_product_eV": {"r²SCAN+rVV10": 0.2, "rev-vdW-DF2": 0.06, "optB88-vdW": 0.13, "HSE06-D3(BJ)": 0.06, "ωB97M-V": 0.17, "spread": "0.14 eV (70%)"}, "vibrations": "calculated", "log10_prefactor_per_second_at_250_C": 11.9}, "other_reactions": [{"equation": "BuSH → SBu* + H*, by S–H scission, opening one of the face's Si–O bonds", "notes_on_the_results": {"doubts": ["At 250 °C its product mostly falls back.", "A path with a saddle 0.12 eV lower was passed over, for its poorer product or its other stages."]}}]}}, "inhibitor_layers": {"Ru(0001)": {"form": "a layer of C₄H₉S from BuSH, held by S–Ru bonds (BuSH → C₄H₉S* + ½ H₂)", "molecules_in_the_cell": 9, "molecules_per_nm2": 5.7, "height_Å": 7.7, "bonds_to_the_face": {"S–Ru": {"for_each_molecule": 2.8, "mean_Å": 2.37}}, "share_of_the_face_hidden_from_above": 0.99, "widest_opening_from_above_Å": 0.2, "widest_opening_with_one_missing_Å": 2.3, "energy_of_adding_the_first_eV": {"r²SCAN+rVV10": -2.93, "rev-vdW-DF2": -2.64, "optB88-vdW": -2.6, "spread": "0.33 eV (11%)"}, "loss_by_heat": {"equation": "C₄H₉S* → C₄H₉* + S*", "doubts": ["Some of these results are doubtful; see the notes after them."], "reaction_energy_eV": {"r²SCAN+rVV10": 0.16, "rev-vdW-DF2": 0.11, "optB88-vdW": 0.09, "spread": "0.07 eV (44%)"}, "vibrations": "calculated and estimated", "log10_rate_of_crossing_its_top_per_molecule_per_second": {"r²SCAN+rVV10": [4.7, 6.3, 7.4], "rev-vdW-DF2": [5.4, 6.8, 7.8], "optB88-vdW": [5.0, 6.5, 7.6], "spread": [0.7, 0.5, 0.4]}, "notes_on_the_results": {"doubts": ["By r²SCAN+rVV10 at 250 °C its product mostly falls back, so its rate of crossing is an upper limit on its decomposing by this path.", "In C₄H₉S* → C₄H₉* + S* nothing was followed to the gas. Its products were reached by no joined path, and may still lie far above their lowest places. So the molecule may decompose nearly as fast as it crosses that top.", "Its reaction energy is that of a lower form of the product, to which no way was calculated.", "The layer is crowded, in that its weakest molecule gains 1.0 eV less than a lone one in r²SCAN+rVV10. Any one molecule's loss can relieve that, so a fast loss may only thin the layer.", "Some states of C₄H₉S* → C₄H₈ + SH* were found at another of the layer's molecules than its first path, so the atoms that are listed for those may be a bystander's."]}}, "loss_by_H₂O": {"equation": "C₄H₉S* + H₂O → BuSH + OH*", "doubts": ["Some of these results are doubtful; see the notes after them."], "note": "In r²SCAN+rVV10 its top is crossed far faster than this, and the rate is set by the escape of what leaves.", "reaction_energy_with_the_by_product_adsorbed_eV": {"r²SCAN+rVV10": 0.85, "rev-vdW-DF2": 0.96, "optB88-vdW": 0.89, "spread": "0.11 eV (13%)"}, "reaction_energy_with_the_by_product_in_the_gas_eV": {"r²SCAN+rVV10": 2.14, "rev-vdW-DF2": 2.06, "optB88-vdW": 2.19, "spread": "0.13 eV (6%)"}, "the_same_with_the_product_settled_to_a_lower_form_which_the_rates_do_not_use_eV": {"r²SCAN+rVV10": 1.51, "rev-vdW-DF2": 1.43, "optB88-vdW": 1.52, "spread": "0.09 eV (6%)"}, "vibrations": "calculated", "notes_on_the_results": {"doubts": ["A stretch of its way has no located saddle, and a higher one may lie there.", "The layer is crowded, in that its weakest molecule gains 1.0 eV less than a lone one in r²SCAN+rVV10. Any one molecule's loss can relieve that, so a fast loss may only thin the layer."]}}}, "SiO₂": {"form": "a layer of C₄H₉S from BuSH, held by S–Si bonds, in place of some of the face's OH (BuSH + OH* → C₄H₉S* + H₂O)", "molecules_in_the_cell": 5, "molecules_per_nm2": 3.4, "height_Å": 3.5, "bonds_to_the_face": {"S–Si": {"for_each_molecule": 1.0, "mean_Å": 2.11}}, "share_of_the_face_hidden_from_above": 0.94, "widest_opening_from_above_Å": 1.6, "widest_opening_with_one_missing_Å": 2.4, "face's_protons_left_in_the_cell": {"O–H": 1}, "energy_of_adding_the_first_eV": {"r²SCAN+rVV10": 0.24, "rev-vdW-DF2": 0.19, "optB88-vdW": 0.06, "HSE06-D3(BJ)": 0.06, "ωB97M-V": 0.2, "spread": "0.18 eV (75%)"}, "notes_on_the_results": {"doubts": ["By r²SCAN+rVV10 this form wouldn't be taken up in 100 s at 100 Pa and then stay for a second, between 100 and 300 °C, so the layer may not form.", "At 200 °C, with the inhibitor at 100 Pa and what it gives off at 0.1 Pa, this layer's free energy is about 1.7 eV a cell above that of the clean face, by r²SCAN+rVV10 and a lone molecule's thermal terms. So it would fill only with more of the inhibitor, or less of that gas."]}}}, "precursor_on_a_full_layer": {"Ru(0001)": {"note": "These take the layer as given, though r²SCAN+rVV10 doesn't show it to stay at 150 or 250 or 350 °C.", "not_searched": ["The clean face's reaction AlMe₂(OiPr) → C₅H₁₂AlO* + H*, by C–H scission wasn't searched here."], "whole_molecule": {"held_by": "no bond or hydrogen bond, going by distances", "shortest_distances_Å": {"its Al to an inhibitor's H": 2.51}, "height_of_its_Al_above_the_undisturbed_layer's_highest_heavy_atom_Å": 2.5, "bader_charge_of_the_bound_molecule_e": 0.01, "binding_energy_eV": {"r²SCAN+rVV10": -0.46, "rev-vdW-DF2": -0.38, "optB88-vdW": -0.58, "spread": "0.20 eV (43%)"}, "vibrations": "estimated", "desorption": {"log10_rate_constant_per_second": {"r²SCAN+rVV10": ["at once", "at once", "at once"], "rev-vdW-DF2": ["at once", "at once", "at once"], "optB88-vdW": [12.0, "at once", "at once"]}}}, "other_reactions": [{"equation": "AlMe₂(OiPr) → AlMe(OiPr)* + Me*", "doubts": ["Some of these results are doubtful; see the notes after them."], "r²SCAN+rVV10": {"reaction_energy_eV": 1.22}, "notes_on_the_results": {"doubts": ["At 250 °C its product mostly falls back.", "Its saddle wasn't followed down to the reactants and the products.", "The search moved inhibitors by up to 2.1 Å across the face, and the energies include that. No barrier to those moves was calculated, so the layer may block more than this shows."]}}]}, "SiO₂": "It wasn't calculated, since this layer isn't shown to stay at any of these temperatures, by any of the methods."}, "precursor_on_a_layer_with_one_molecule_missing": {"Ru(0001)": {"note": "These take the layer as given, though r²SCAN+rVV10 doesn't show it to stay at 150 or 250 or 350 °C.", "not_searched": ["The clean face's reaction AlMe₂(OiPr) → C₅H₁₂AlO* + H*, by C–H scission wasn't searched here."], "whole_molecule": {"held_by": "no bond or hydrogen bond, going by distances", "shortest_distances_Å": {"its Al to an inhibitor's H": 3.18}, "height_of_its_Al_above_the_undisturbed_layer's_highest_heavy_atom_Å": 1.3, "bader_charge_of_the_bound_molecule_e": 0.01, "binding_energy_eV": {"r²SCAN+rVV10": -0.57, "rev-vdW-DF2": -0.5, "optB88-vdW": -0.77, "spread": "0.27 eV (47%)"}, "vibrations": "estimated", "desorption": {"log10_rate_constant_per_second": {"r²SCAN+rVV10": [12.2, "at once", "at once"], "rev-vdW-DF2": [12.9, "at once", "at once"], "optB88-vdW": [9.8, 11.3, 12.3], "spread": [3.1, null, null]}}}}, "SiO₂": "It wasn't calculated, since this layer isn't shown to stay at any of these temperatures, by any of the methods."}, "comparison": {"about": "These are calculated steps on ideal slabs, and no forecast of whether or where a film grows, even where the methods agree. A rule that we built on such steps called 22 of 50 published cases of selective deposition rightly (44%), where always saying “no selectivity” gets 25. What follows comes from the same states as the rates above. The precursor's uptake is how often an empty site gains it for at least a second. Where the bound molecule stays that long, every collision is assumed to count, less any that a calculated saddle before that state turns back. Otherwise it's the collisions times the chance of its likeliest reaction that leaves its central atom there. It has a range where a product can fall back or carry that atom off, or where the whole molecule, if it ignored its neighbours, would fill most sites but leaves within a second, as the further step that uses that state up takes a second or no time. Where r²SCAN+rVV10 has a by-product leave within that second, its calculated exit is the further step, and gives no range. By our own criterion the inhibitor stays where a lone molecule takes the layer's form within 100 s at 100 Pa, and then can't return to the gas within a second. A form that loses an H to a metal, or an acidic one to a bare metallic nitride's N or a metal's adsorbed O (whose hop to the metal is assumed), stays instead unless it's over 0.2 eV uphill in free energy, with that H adsorbed or gone as H₂ at 0.1 Pa, and always where we lack the H's energy. The layer is then taken to be complete, unless heat removes one of its molecules, or takes one over the top of a scission on a metal (other than a β hydrogen's), within a second, which may only thin it, and the precursor then has no rate. Nor has it where a form that wouldn't last crosses such a top, or loses one of two fragments other than H, sooner than it returns to the gas. Otherwise, where no form stays the surface is taken to be clean, though a few molecules may still break there, and where only another form does, whose layer wasn't calculated, the precursor has no rate. A layer is full by our own cut-off on what a further molecule gains, and a missing molecule's site is as it was before the inhibitor came. Further bonds, cross-links and reactions of a molecule's leftover ligands are left out, and only a few sorts of loss were searched. A form that has given off a by-product is assumed not to return, though on a hydroxylated oxide it might, by taking a neighbouring OH's proton.", "the_inhibitor's_fate": {"Ru(0001)": {"r²SCAN+rVV10": ["thins or decomposes", "thins or decomposes", "thins or decomposes"], "rev-vdW-DF2": ["thins or decomposes", "thins or decomposes", "thins or decomposes"], "optB88-vdW": ["thins or decomposes", "thins or decomposes", "thins or decomposes"]}, "SiO₂": {"r²SCAN+rVV10": ["reacts too slowly to stay", "reacts too slowly to stay", "reacts too slowly to stay"], "rev-vdW-DF2": ["reacts too slowly to stay", "reacts too slowly to stay", "reacts too slowly to stay"], "optB88-vdW": ["reacts too slowly to stay", "reacts too slowly to stay", "reacts too slowly to stay"], "HSE06-D3(BJ)": ["reacts too slowly to stay", "reacts too slowly to stay", "reacts too slowly to stay"], "ωB97M-V": ["reacts too slowly to stay", "reacts too slowly to stay", "reacts too slowly to stay"]}}, "log10_of_the_precursor's_uptake_on_Ru(0001)_over_that_on_SiO₂": {"without the inhibitor": {"r²SCAN+rVV10": [0.0, 0.0, 0.0], "rev-vdW-DF2": [0.0, 0.0, 0.0], "optB88-vdW": [0.0, 0.0, 0.0], "spread": [0.0, 0.0, 0.0]}}, "at_250_C": {"the inhibitor": "By r²SCAN+rVV10, on Ru(0001) the inhibitor thins or decomposes, and on SiO₂ it reacts too slowly to stay. On Ru(0001) heat breaks up a better-held molecule of the layer in very roughly 10^-6 s (C₄H₉S* → C₄H₉* + S*, +0.2 eV), though its fragments may rejoin. What that leaves can differ from the calculated gap.", "without the inhibitor": "By r²SCAN+rVV10, on Ru(0001) the precursor binds by 2.6 eV and stays, and is assumed to be taken up at every collision, which is an upper limit, as any barrier on its way in is left out. On SiO₂ the precursor is taken up by reacting (O–H* + AlMe₂(OiPr) → O–AlMe₂* + iPrOH), at about 10^4 s⁻¹. On SiO₂ DFT didn't search for a barrier on the way to that path's start, so the rate may be too high. Its calculated uptake is within tenfold on the two by all 3 methods. It's over 1 s⁻¹ on both by all 3 methods."}}, "run_times": {"about": "Measured hours of all the calculations that this pair draws on, most of which other records share. A card is a GPU.", "programs": ["dft", "dft", "PET-MAD-S 1.6.0", "dft-python", "simple-dftd3 1.7"], "r²SCAN+rVV10": {"core_hours": 2421.76}, "rev-vdW-DF2": {"core_hours": 347.46}, "optB88-vdW": {"core_hours": 366.53}, "HSE06-D3(BJ)": {"core_hours": 10.53, "card_hours": 0.12}, "ωB97M-V": {"core_hours": 27.81, "card_hours": 0.2}, "searches, and other runs": {"core_hours": 903.96, "card_hours": 0.31}}}